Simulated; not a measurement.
{"formula": "SbAs", "space_group": "R3m", "property": "relaxed structure and ground state", "method": {"name": "LDA", "program": "dft", "in_general": "The crystal is relaxed with density functional theory in a plane-wave PAW code, using LDA, the local density approximation, with spin. DFT starts from a learned potential's guess (PET-MAD or PET-OMat) where that lies near the starting structure, and from the starting structure too where the guess goes far. A few collinear magnetic orders are tried wherever a moment survives, and the relaxation keeps the starting symmetry unless such an order lowers it. All this is at 0 K, for perfectly ordered crystals, without zero-point energy, spin–orbit coupling, a Hubbard U or long-range dispersion forces.", "caveats": ["Its PAW files were made for PBE, and in tests two programs' LDA formation energies typically differed by 0.01 eV per atom, and by 0.02 in oxides.", "SbAs is usually described with Sb and As sharing the one site of arsenic's structure. This is an ordered model of it, in R3m."]}, "values": {"volume_Å3_per_atom": 24.47, "density_g_per_cm3": 6.67, "formation_energy_eV_per_atom": -0.008, "band_gap_eV": 0.0, "magnetic_order": "none"}, "structure": {"cell": {"a": 4.03, "c": 10.436}, "sites": [["Sb", "3a", 0, 0, 0.232], ["As", "3a", 0, 0, 0.764]], "relaxed_in": "LDA", "starting_structure": "a guess, made by ordering Sb and As on the sites of arsenic's structure, in the cell of an entry of the Crystallography Open Database", "before_relaxation": {"space_group": "R3m", "cell": {"a": 4.025, "c": 10.837}, "sites": [["Sb", "3a", 0, 0, 0.232], ["As", "3a", 0, 0, 0.768]]}}, "notes_on_the_results": {"notes": ["Relaxed SbAs: space group R3m, 2 atoms in the primitive cell, 24.47 Å³ per atom, 6.67 g/cm³", "Neighbours: Sb has 6 As (3 at 2.72 and 3 at 3.12 Å). As has 6 Sb (3 at 2.72 and 3 at 3.12 Å).", "The strongest bonds, judged by their lengths, form a three-dimensional network, which would be layers without the Sb–As bonds of 3.12 Å or more.", "Formation energy: −0.008 eV per atom, from rhombohedral Sb (space group R-3m) and grey As (space group R-3m).", "Magnetism: no moments survive from a start with parallel spins.", "Band gap (LDA): none, as the valence and conduction bands overlap, by at least 0.50 eV. The density of states at the Fermi level, averaged over about 0.1 eV, is 0.11 per eV per atom."]}, "run_times": {"this_calculation": ["The learned potential PET-MAD, first guess at the structure, which DFT may not use (2 atoms): 29 s on 4 vCPUs (AMD EPYC).", "LDA single point, 3 runs (2 atoms): from 3 s (11×11×11 k-mesh, light settings) to 8 s (6×6×6 k-mesh, spin-polarised) on 4 vCPUs, summing to 16 s.", "LDA relaxation, 2 runs (2 atoms): 18 s (17×17×17 k-mesh, 6 steps) and 28 s (2,000 k-points, 8 steps) on 4 vCPUs.", "LDA single point with band energies, 4 runs (2 atoms, 1,024 k-points): from 3 s (bands at 26 k-points) to 10 s (bands at 1,487 k-points) on 4 vCPUs, summing to 28 s.", "Together these used 7.9 vCPU-minutes."]}}